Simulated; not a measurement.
{"formula": "Ti2TaZn", "space_group": "P4/mmm", "property": "optical response and colour of a metal", "method": {"name": "r²SCAN", "program": "dft", "known_error": "In our tests on 21 metals, its reflectance near 633 nm missed the measured one by 4 percentage points in the median, but by 19 to 28 in copper, TiN and AuAl₂, and in an earlier test by 38 in VN."}, "notes": ["The spectrum is that of independent particles, without local fields or spin–orbit coupling. The free electrons' damping isn't calculated, but taken as 0.1 eV. The transitions between bands are smeared by 0.1 eV, and their lifetimes, which would smooth peaks and dips, are left out.", "A reflectance is a flat surface's at normal incidence, and the colour is that of its mirror reflection in daylight. They and ε are means over polarisations. The film is free-standing and has that mean ε, and the sunlight is AM1.5G. The sphere is far smaller than the wavelength, and a value for a range is a mean over photon energy. The dip is the lowest clear local minimum from 390 to 750 nm, and its place is only rough.", "The lowest plasmon is taken as the first energy at which ε₁ rises through zero with an ε₂ under 2, or under 5 if that zero is sharp. The strongest peak of energy loss can lie far higher."], "structure": {"cell": {"a": 4.038, "c": 3.981}, "sites": [["Ti", "2e", 0, 0.5, 0.5], ["Ta", "1a", 0, 0, 0], ["Zn", "1c", 0.5, 0.5, 0]], "relaxed_in": "r²SCAN", "starting_structure": "a calculated one from the Alexandria database"}, "values": {"unscreened_plasma_energy_of_free_electrons_eV": 3.92, "least_unscreened_plasma_energy_over_polarisations_eV": 3.67, "polarisation_of_plasmon_and_onset": "along c", "lowest_plasmon_eV": 6.88, "interband_onset_eV": null, "reflectance_percent": {"450 nm": 52, "550 nm": 56, "633 nm": 53, "650 nm": 54}, "permittivity_at_633_nm": {"ε1": 0.94, "ε2": 19}, "dip_in_reflectance": {"wavelength_nm": 450, "reflectance_percent": 52}, "interband_ε2": {"0.5 eV": 61, "0.75 eV": 71, "1 eV": 52, "1.25 eV": 38, "1.5 eV": 27, "2 eV": 20, "3 eV": 18, "5 eV": 6.4}, "colour_CIELAB": {"L*": 79, "a*": -4, "b*": 2, "C*": 4}, "sunlight_absorbed_by_an_opaque_piece_percent": 39, "daylight_through_a_10_nm_film_percent": 20, "width_of_hyperbolic_range_eV": 0.0, "absorption_of_a_small_sphere_in_water_um2_per_um3": {"400 to 700 nm": 13, "700 to 1350 nm": 4.5}, "mean_interband_ε2_from_800_to_2500_nm": 50}, "ground_state": {"method": "r²SCAN", "program": "dft", "energy_above_hull_meV_per_atom": 66, "magnetic_order": "none"}, "notes_on_the_results": {"notes": ["The free electrons' plasma energy is 3.92 eV (3.7 across c and 4.4 along c). The plasmon is given for light polarised along c, where the crystal conducts best. That polarisation's ε₁ first rises through zero at 0.57 eV, but with an ε₂ of 79 that is too damped to count as a plasmon. The lowest zero that is sharp, or has little loss, is the plasmon at 6.88 eV. By axis, the lowest plasmons are: 6.82 eV (a zero at 0.56 eV is too damped) across c and 6.88 eV (a zero at 0.57 eV is too damped) along c.", "Up to 8 eV, the mean ε₂ of the transitions between bands has a local peak of 7.5 at 7.4 eV. For light polarised along c, the ε₂ of the transitions between bands is already over 1 at 0.3 eV, the lowest energy that is looked at, so no onset is given. A clear window, in which it stays under 1 just above the plasmon, is looked for only where the plasmon lies under 5 eV.", "At 633 nm, by axis, ε is 3.3 + 20i across c and −3.7 + 18i along c. Depending on the polarisation, it reflects 51% across c and 56% along c, a contrast of 5 points.", "The absorption of a small sphere of it in water has no strong, clear peak between 0.5 and 5 eV, but rises to 83 μm² per μm³ by 5 eV. The sphere's plasmon needs ε₁ near −3.5 and a small ε₂.", "From 2.63 eV to 3.25 eV, ε₁ is negative for one polarisation and positive for another, and that is the widest of several such stretches. But to count as hyperbolic it has to be larger in size than ε₂ in both, and no such range is 0.05 eV wide. Within that stretch it comes nearest at 3.20 eV, where ε is −2.7 + 18i across c and 4.0 + 25i along c."]}, "run_times": {"this_property": ["r²SCAN single point with independent-particle optics (4 atoms, 896 k-points, 448-point k-mesh for the optics, 61 bands, k·p interpolation between the k-points): 49 s on 4 vCPUs (Intel Xeon)."]}}